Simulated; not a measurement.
{"material": "amorphous Sb₂₅Te₄₀Se₃₅", "family": "selector and phase-change alloys", "design": {"base": "Te", "second": "Sb", "second_percent": 25, "third": "Se", "third_percent": 35, "fourth": null, "fourth_percent": 0}, "nominal_atomic_percent": {"Sb": 25.0, "Se": 35.0, "Te": 40.0}, "method": "One cell of this glass, which learned potentials quenched from the melt and DFT then relaxed. One cell's values scatter about the glass's. The melts were cooled under a load, which was chosen to bring six trial glasses near their measured densities. So fast a quench leaves more disorder than a real glass has, and the composition may really crystallise or unmix. VASP then calculated the cells in r²SCAN+rVV10 at one k-point, without spin. A cell counts as relaxed if no force is over 0.15 eV/Å. A learned potential proposes how the ions follow a strain or a field, and directions in which it slides are pinned. That can leave one cell's modulus a fifth too high. The moduli are Voigt's averages, an upper bound. Neighbours are counted within 0.4 Å of the sum of their covalent radii but not across four-membered rings, and their means are over the atoms. The mean bond length averages each kind of bond's median. The formation energy is from the elements' crystals and molecules, whose runs had their own cutoff and k-meshes, with no correction. The electrons' responses are plain r²SCAN's. The spectrum is of independent electrons on a finer mesh, with the empty bands raised by HSE06's shift. Tauc's line is fitted where α is 100,000 to 400,000 per cm. The index is at 1550 nm, from that spectrum alone. The index leaves out the defects' absorption, below the Tauc gap or under 0.25 eV in r²SCAN. A nearly gapless cell's index can be a fifth from the others'.", "check_against_measurements": {"summary": "Against measurements on chalcogenide films and glasses, this method's mean error, and its root-mean-square error in a change, were: density 3% low and 4% (32 cases, and 1 with no value); Young's modulus 14% low and 20% (32 cases); index 7% high and 11% (18 cases); dielectric constant κ 4% high and 24% (8 cases, and 2 with no value); Tauc gap 22% low and 29% (27 cases). Over amorphous materials of all sorts, they were 1% high and 2% for 50 bond lengths, and 1% high and 13% for 53 coordination numbers. Between like materials the Tauc gap did no better than predicting no change. There were too few cases to judge dielectric constant κ. No formation energy or thermal conductivity was compared.", "properties": {"density": {"bar": "met", "least_change_taken_as_resolved": "10%"}, "Young's modulus": {"bar": "missed, with an error in a change of 20%, against a bar of 13% and 44% for predicting no change", "least_change_taken_as_resolved": "22%"}, "refractive index": {"bar": "missed, with an error in a change of 11%, against a bar of 3.5% and 22% for predicting no change", "least_change_taken_as_resolved": "13%"}, "mean bond length": {"bar": "missed, with an error in a change of 2.7% among films, against a bar of 2% and 22% for predicting no change", "least_change_taken_as_resolved": "4%"}, "mean coordination number": {"bar": "missed, with an error in a change of 13% (15% among films), against a bar of 10% and 69% for predicting no change", "least_change_taken_as_resolved": "17%"}}, "failed": {"Tauc gap, between like materials": "an error in a change of 29%, against a bar of 9% and 24% for predicting no change"}}, "atoms_in_the_cell": {"Sb": 26, "Se": 36, "Te": 41}, "density_g_per_cm3": 5.428, "youngs_modulus_gpa": 19.628, "mean_coordination": 2.388, "mean_bond_length_angstrom": 2.719, "formation_energy_ev_per_atom": -0.053, "bulk_modulus_gpa": 18.307, "shear_modulus_gpa": 7.427, "failures": [], "structure_from_the_learned_potential": {"cubic_cell_side_angstrom": 14.991, "positions_angstrom": {"Sb": [[4.304, 9.143, 4.303], [8.947, 3.687, 8.683], [1.994, 14.001, 2.873], [1.892, 2.565, 12.931], [1.501, 3.288, 3.928], [0.58, 4.991, 9.091], [9.016, 10.634, 8.696], [7.56, 14.873, 11.693], [2.939, 10.268, 10.614], [10.411, 3.597, 1.421], [7.594, 8.302, 6.323], [1.889, 5.63, 0.119], [13.536, 0.618, 1.819], [14.429, 1.014, 10.656], [0.814, 11.151, 13.581], [9.652, 14.366, 1.16], [3.992, 9.318, 14.169], [4.236, 4.525, 6.736], [11.824, 9.165, 12.515], [4.994, 3.832, 10.436], [4.652, 2.601, 1.946], [5.403, 14.569, 8.796], [12.484, 13.321, 13.85], [11.812, 6.924, 9.107], [6.869, 5.565, 3.527], [12.233, 5.314, 12.673]], "Se": [[10.867, 1.833, 14.413], [3.028, 5.449, 3.406], [6.758, 5.251, 6.111], [1.545, 2.666, 10.022], [13.031, 7.438, 13.982], [5.028, 0.252, 11.301], [3.89, 8.129, 11.751], [1.843, 3.075, 0.688], [1.029, 11.54, 3.027], [7.924, 0.261, 9.116], [4.18, 5.858, 8.989], [4.245, 0.327, 0.654], [0.38, 10.068, 11.261], [14.235, 6.147, 11.044], [9.702, 5.458, 14.557], [3.528, 11.682, 12.885], [12.022, 13.429, 1.979], [7.537, 4.662, 10.715], [14.28, 2.226, 12.995], [14.916, 0.284, 4.005], [9.89, 5.888, 7.608], [2.484, 8.841, 7.926], [5.29, 2.54, 8.241], [6.684, 8.233, 3.413], [2.252, 5.111, 12.613], [1.5, 8.978, 14.87], [1.371, 3.18, 6.528], [9.859, 13.201, 13.778], [12.951, 10.809, 14.433], [11.496, 9.597, 8.951], [7.705, 8.457, 9.011], [10.443, 6.756, 11.322], [5.312, 9.516, 6.66], [3.568, 1.741, 4.172], [8.941, 10.646, 6.009], [13.247, 4.154, 8.27]], "Te": [[7.109, 1.579, 5.645], [6.637, 0.094, 14.755], [6.259, 6.021, 13.502], [14.444, 8.528, 5.535], [14.975, 8.488, 8.303], [2.733, 6.995, 5.539], [7.448, 11.961, 11.589], [12.981, 13.003, 10.975], [3.446, 13.237, 5.719], [13.733, 12.294, 7.206], [11.091, 2.914, 10.421], [7.363, 2.067, 2.943], [7.017, 8.63, 12.646], [13.58, 5.942, 3.487], [6.848, 2.966, 14.586], [9.131, 2.846, 12.641], [0.381, 14.561, 7.52], [5.894, 11.734, 9.32], [11.441, 0.552, 8.009], [6.535, 11.849, 0.346], [2.227, 13.393, 9.189], [1.394, 14.233, 11.741], [4.615, 6.433, 0.699], [13.196, 4.245, 1.308], [7.624, 13.855, 5.941], [10.65, 3.277, 5.573], [11.732, 9.586, 5.909], [8.399, 11.994, 2.397], [1.832, 10.906, 5.435], [4.067, 11.555, 1.633], [10.524, 13.737, 9.9], [13.832, 8.5, 2.357], [5.786, 12.785, 4.124], [11.824, 13.758, 5.866], [13.565, 3.103, 5.951], [9.339, 9.48, 14.023], [0.64, 14.219, 0.323], [9.723, 5.846, 3.703], [11.529, 9.827, 3.052], [10.974, 1.252, 3.724], [9.852, 7.399, 1.277]]}}, "structure_relaxed_by_dft": {"cubic_cell_side_angstrom": 15.094, "positions_angstrom": {"Sb": [[4.689, 9.354, 4.508], [8.822, 3.339, 8.872], [1.856, 14.136, 3.011], [1.766, 2.842, 12.966], [1.539, 3.538, 3.847], [0.202, 5.491, 8.936], [9.803, 11.247, 8.172], [7.553, 14.961, 11.823], [3.004, 10.578, 10.574], [10.475, 3.574, 1.375], [7.94, 8.319, 6.234], [1.857, 5.753, 0.26], [13.498, 0.541, 1.916], [14.411, 1.168, 10.807], [0.868, 11.393, 13.595], [9.685, 14.371, 1.288], [3.992, 9.529, 14.274], [4.082, 4.487, 6.782], [11.957, 9.352, 12.814], [4.692, 3.536, 10.432], [4.801, 2.521, 2.178], [5.414, 14.478, 8.94], [12.578, 13.453, 14.014], [10.906, 7.426, 9.139], [6.91, 5.346, 3.704], [12.32, 5.526, 12.489]], "Se": [[11.046, 1.727, 14.594], [3.251, 5.552, 3.395], [6.595, 5.209, 6.244], [1.005, 3.035, 10.108], [13.103, 7.464, 14.11], [5.001, 0.059, 11.426], [3.497, 8.191, 11.687], [2.032, 3.195, 0.601], [1.007, 11.692, 3.267], [7.953, 0.138, 9.22], [4.139, 5.704, 9.081], [4.494, 0.095, 1.275], [0.445, 10.324, 11.241], [13.849, 6.778, 10.701], [9.738, 5.335, 14.569], [3.659, 11.829, 12.822], [11.989, 13.463, 2.247], [7.3, 4.087, 10.881], [14.346, 2.103, 13.259], [14.916, 0.4, 4.087], [9.407, 5.651, 7.863], [2.764, 8.844, 7.92], [4.704, 2.217, 8.235], [7.04, 8.138, 3.638], [1.527, 5.417, 12.805], [1.493, 9.201, 14.912], [1.137, 3.678, 6.405], [9.986, 13.183, 14.026], [13.315, 10.975, 14.578], [12.13, 10.278, 8.718], [8.716, 9.004, 9.119], [10.255, 6.921, 11.618], [5.725, 9.532, 6.897], [3.518, 1.884, 4.354], [9.367, 10.484, 5.588], [13.023, 5.012, 7.807]], "Te": [[6.943, 1.138, 5.898], [6.632, 0.091, 14.911], [5.983, 5.823, 13.24], [14.918, 8.491, 5.329], [0.23, 8.606, 8.173], [2.938, 7.161, 5.574], [7.833, 12.103, 11.708], [12.903, 12.848, 11.249], [3.765, 13.312, 5.799], [13.989, 12.388, 7.72], [11.139, 3.061, 10.509], [7.418, 2.089, 3.336], [6.077, 8.14, 11.69], [13.744, 5.738, 3.537], [7.033, 2.909, 14.857], [9.288, 2.7, 12.876], [0.582, 14.713, 7.399], [6.187, 11.638, 9.556], [11.624, 0.629, 8.235], [6.658, 11.805, 0.213], [2.266, 13.628, 9.284], [1.397, 14.55, 11.764], [4.651, 6.573, 0.475], [13.269, 4.155, 1.311], [7.905, 13.651, 5.889], [10.47, 3.359, 5.467], [12.347, 9.737, 5.634], [8.489, 11.851, 2.322], [2.151, 11.058, 5.558], [4.197, 11.487, 1.493], [10.567, 13.991, 10.203], [14.214, 8.256, 2.255], [6.019, 12.554, 4.109], [11.936, 13.64, 6.358], [13.551, 3.341, 5.91], [9.549, 9.504, 14.386], [0.555, 14.232, 0.506], [9.823, 5.646, 3.953], [11.89, 9.583, 2.861], [11.046, 1.187, 3.829], [9.883, 7.453, 1.051]]}}, "run_times": ["melt and quench on a learned NEP in LAMMPS, and an anneal on PET-MAD-S 1.6, 6 runs (97 to 103 atoms): 883 to 1,816 s each on 4 vCPUs (AMD EPYC).", "r²SCAN+rVV10 relaxation in VASP, 6 runs (97 to 103 atoms): 987 to 3,254 s each on 16 vCPUs (AMD EPYC, Intel Xeon).", "r²SCAN response to a field in VASP, 2 runs (97 to 103 atoms): 3,236 to 3,530 s each on 16 vCPUs (AMD EPYC).", "r²SCAN+rVV10 force constants in VASP, 2 runs (97 to 103 atoms): 780 to 1,179 s each on 16 vCPUs (AMD EPYC).", "r²SCAN+rVV10 elastic constants in VASP, 6 runs (97 to 103 atoms): 1,278 to 1,888 s each on 16 vCPUs (AMD EPYC).", "HSE06 levels in VASP, 4 runs (97 to 103 atoms): 188 to 360 s each on 16 vCPUs (AMD EPYC).", "r²SCAN optical spectrum in VASP, 4 runs (97 to 103 atoms): 499 to 808 s each on 16 vCPUs (AMD EPYC, Intel Xeon).", "r²SCAN response to a field in VASP, with no result, 2 runs: 93 to 10,857 s each on 16 vCPUs (AMD EPYC)."]}